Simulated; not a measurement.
{"formula": "MgMn5Ti(PO4)6", "space_group": "P1", "property": "magnetic ground state among collinear orders", "method": {"name": "r²SCAN+U (U = 1.7 eV on Mn and 1.4 eV on Ti)", "program": "dft", "known_error": "On oxides and halides with a U in our tests, it told rightly whether a magnet has a net moment or is an antiferromagnet in 158 of 184, missed measured ordered moments by 0.3 μB on average, and gave an order to 10 of 11 that really have none. Its competing phases and elements may have used any of our builds. Put on one zero, their energies agreed within 0.13 meV per atom in nine of ten, but about one magnetic run in fifty ended in another state."}, "notes": ["The moments are spins alone, and a site's is that within a sphere whose radius is about 0.4 of its atom's shortest bond.", "A label such as Mn1 counts that element's sites, in the structure's order.", "In our tests on oxides of divalent Mn or Ni, the gap in r²SCAN with a U was mostly too narrow, by up to 1.8 eV."], "caution": "Some of these results are doubtful; see the notes after them.", "structure": {"cell": {"a": 8.553, "b": 8.668, "c": 8.596, "alpha": 61.07, "beta": 88.7, "gamma": 61.44}, "sites": [["Mg", "1a", -0.0064, 0.0082, 0.0014], ["Mn", "1a", 0.1909, 0.6866, 0.4018], ["Mn", "1a", 0.4802, 0.0634, 0.4294], ["Mn", "1a", 0.6492, 0.7542, 0.861], ["Mn", "1a", 0.7257, 0.5322, 0.2518], ["Mn", "1a", 0.9383, 0.2269, 0.62], ["Ti", "1a", 0.2921, 0.4395, 0.8345], ["P", "1a", 0.0939, 0.5394, 0.1377], ["P", "1a", 0.2072, 0.9226, 0.6279], ["P", "1a", 0.3785, 0.9697, 0.1293], ["P", "1a", 0.6095, 0.2266, 0.6423], ["P", "1a", 0.6648, 0.2653, 0.1205], ["P", "1a", 0.9016, 0.5322, 0.6367], ["O", "1a", 0.0369, 0.1231, 0.4664], ["O", "1a", 0.0715, 0.5515, 0.6318], ["O", "1a", 0.09, 0.7025, 0.1689], ["O", "1a", 0.1425, 0.9433, 0.7923], ["O", "1a", 0.1702, 0.5548, 0.9662], ["O", "1a", 0.2173, 0.3257, 0.3081], ["O", "1a", 0.2362, 0.7331, 0.6318], ["O", "1a", 0.2291, 0.9167, 0.1758], ["O", "1a", 0.286, 0.1997, 0.9664], ["O", "1a", 0.387, 0.9204, 0.6248], ["O", "1a", 0.4172, 0.3875, 0.6374], ["O", "1a", 0.4792, 0.9369, 0.2972], ["O", "1a", 0.517, 0.8356, 0.0636], ["O", "1a", 0.5274, 0.3335, 0.9507], ["O", "1a", 0.5865, 0.0632, 0.635], ["O", "1a", 0.5818, 0.2107, 0.2844], ["O", "1a", 0.6635, 0.3506, 0.4761], ["O", "1a", 0.6658, 0.4611, 0.0686], ["O", "1a", 0.7452, 0.6974, 0.6548], ["O", "1a", 0.7707, 0.1091, 0.8086], ["O", "1a", 0.8612, 0.5268, 0.464], ["O", "1a", 0.8515, 0.0813, 0.1611], ["O", "1a", 0.8955, 0.5961, 0.0817], ["O", "1a", 0.9481, 0.3084, 0.7907]], "relaxed_in": "r²SCAN+U (U = 1.7 eV on Mn and 1.4 eV on Ti)", "starting_structure": "a calculated one from the Materials Project"}, "values": {"magnetic_order": "ferrimagnetic", "kind_of_order_is_decided_in_this_method": false, "net_moment_μB_per_formula_unit": 13.0, "magnetisation_T": 0.32, "site_moments_μB": {"Mn1": 4.24, "Mn2": 3.29, "Mn3": 4.24, "Mn4": -4.13, "Mn5": 3.33, "O6": 0.05, "O20": 0.03}, "list_of_orders": [{"order": "spins opposed in all of the Mn4–Mn5 pairs at 2.87 Å, none of the Mn2–Mn3 pairs at 3.17 Å, none of the Mn1–Mn4 pairs at 4.41 Å, all of the Mn2–Mn5 pairs at 4.65 Å and all of the Mn2–Mn4 pairs at 5.02 Å", "energy_meV_per_magnetic_atom": -14.7}, {"order": "the ground state's order (spins opposed in all of the Mn4–Mn5 pairs at 2.87 Å, none of the Mn2–Mn3 pairs at 3.17 Å, all of the Mn1–Mn4 pairs at 4.41 Å, none of the Mn2–Mn5 pairs at 4.65 Å and all of the Mn2–Mn4 pairs at 5.02 Å)", "energy_meV_per_magnetic_atom": -14.7}, {"order": "spins opposed in all of the Mn4–Mn5 pairs at 2.87 Å, none of the Mn2–Mn3 pairs at 3.17 Å, none of the Mn1–Mn4 pairs at 4.41 Å, none of the Mn2–Mn5 pairs at 4.65 Å and all of the Mn2–Mn4 pairs at 5.02 Å", "energy_meV_per_magnetic_atom": -14.4}, {"order": "parallel spins", "energy_meV_per_magnetic_atom": 0}]}, "ground_state": {"method": "r²SCAN+U", "program": "dft", "energy_above_hull_meV_per_atom": 73}, "notes_on_the_results": {"notes": ["By their coarse meshes of k-points, the list's energies can be several meV off.", "The magnetic order is undecided, since the lowest states are too close to rank with confidence. One of them has opposed spins and no net moment, and the values are for another. Spins are opposed in all of the Mn4–Mn5 pairs at 2.81 Å and in all of the Mn3–Mn4 pairs at 2.84 Å.", "This is the lowest state found from 44 collinear starts. The list's distances and energies, per Mn, are from rougher runs with fewer k-points, on the structure relaxed from parallel spins. With the two compared states relaxed and with the full k-points, this state lies 16.6 meV per Mn below parallel spins. The gap depends on the order: in r²SCAN+U and on the same k-points, another state, with opposed spins and no net moment, has a gap that is 0.10 eV wider. The list leaves out further states, from −14.3 up.", "The electrons with a U may settle in several states, and this is the lowest that a search found in this cell."]}}